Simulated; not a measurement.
{"material": "amorphous In₄₈Zn₂₆Zr₂₆ oxide", "family": "amorphous oxide semiconductors", "design": {"base": "In", "second": "Zr", "second_percent": 26, "third": "Zn", "third_percent": 26, "fourth": null, "fourth_percent": 0}, "nominal_atomic_percent": {"In": 19.2, "O": 60.0, "Zn": 10.4, "Zr": 10.4}, "method": "One cell of this glass, which learned potentials quenched from the melt and DFT then relaxed. One cell's values scatter about the glass's. Springs kept the hot anions from pairing. So fast a quench leaves more disorder than a real glass has, and the composition may really crystallise or unmix. VASP then calculated the cells in r²SCAN+rVV10 at one k-point, without spin. A cell counts as relaxed if no force is over 0.15 eV/Å. A learned potential proposes how the ions follow a strain or a field, and directions in which it slides are pinned. That can leave one cell's modulus a fifth too high. The moduli are Voigt's averages, an upper bound. Neighbours are counted within 1.32 times the cation's usual distance to its three nearest anions, and their means are over the cations. The mean bond length averages each kind of bond's median. The formation energy is from the elements' crystals and molecules, whose runs had their own cutoff and k-meshes, with no correction. The electrons' responses are plain r²SCAN's. The spectrum is of independent electrons on a finer mesh, with the empty bands raised by HSE06's shift. Tauc's line is fitted where α is 30,000 to 200,000 per cm, and no gap is given where it ends well below the cells' lowest transitions. The index is at 633 nm, from ε∞ in a finite field, with that spectrum's dispersion.", "check_against_measurements": {"summary": "Against measurements on dense films and bulk glasses of oxides and oxynitrides, this method's mean error, and its root-mean-square error in a change, were: density 1% low and 5% (45 cases); Young's modulus 18% low and 21% (29 cases); index 1% high and 3% (34 cases); dielectric constant κ 3% low and 37% (76 cases); Tauc gap 13% low and 23% (31 cases, and 1 with no value). Over amorphous materials of all sorts, they were 1% high and 2% for 50 bond lengths, and 1% high and 13% for 53 coordination numbers. No formation energy or thermal conductivity was compared.", "properties": {"density": {"bar": "met", "least_change_taken_as_resolved": "12%"}, "Young's modulus": {"bar": "missed, with an error in a change of 21% (23% among films), against a bar of 11% and 64% for predicting no change", "least_change_taken_as_resolved": "26%"}, "refractive index": {"bar": "missed, with an error in a change of 4.1% among films, against a bar of 3.5% and 19% for predicting no change", "least_change_taken_as_resolved": "7%"}, "dielectric constant κ": {"bar": "missed, with an error in a change of 37% (45% among films), against a bar of 15% and 90% for predicting no change", "least_change_taken_as_resolved": "57%"}, "mean bond length": {"bar": "missed, with an error in a change of 2.7% among films, against a bar of 2% and 22% for predicting no change", "least_change_taken_as_resolved": "4%"}, "mean coordination number": {"bar": "missed, with an error in a change of 13% (15% among films), against a bar of 10% and 69% for predicting no change", "least_change_taken_as_resolved": "17%"}}}, "atoms_in_the_cell": {"In": 20, "O": 63, "Zn": 11, "Zr": 11}, "density_g_per_cm3": 6.09, "youngs_modulus_gpa": 119.919, "mean_coordination": 5.452, "mean_bond_length_angstrom": 2.114, "formation_energy_ev_per_atom": -2.278, "bulk_modulus_gpa": 127.168, "shear_modulus_gpa": 44.651, "failures": [], "structure_from_the_learned_potential": {"cubic_cell_side_angstrom": 11.141, "positions_angstrom": {"In": [[10.197, 3.173, 4.588], [9.685, 0.063, 3.386], [9.836, 9.27, 9.445], [9.252, 3.107, 8.444], [8.995, 6.159, 2.646], [4.153, 5.664, 0.311], [6.729, 1.179, 9.065], [4.13, 6.619, 5.009], [6.542, 9.179, 3.443], [1.927, 0.858, 3.01], [10.371, 5.558, 6.708], [7.726, 0.725, 5.732], [9.329, 8.74, 5.806], [4.531, 3.51, 3.957], [0.973, 0.918, 10.28], [0.455, 11.128, 6.173], [3.466, 8.635, 2.122], [1.288, 7.97, 7.116], [7.952, 10.967, 0.729], [4.056, 7.244, 8.65]], "O": [[10.655, 9.328, 7.515], [4.995, 10.193, 2.347], [4.752, 8.58, 4.591], [0.637, 6.247, 8.058], [3.085, 0.639, 9.929], [3.364, 9.349, 0.104], [5.388, 10.662, 9.357], [2.355, 6.642, 3.901], [2.958, 4.135, 8.255], [2.508, 4.894, 1.425], [0.738, 4.324, 5.172], [8.366, 3.193, 1.295], [1.853, 2.96, 10.312], [8.359, 6.919, 6.5], [1.498, 9.373, 5.554], [5.009, 2.064, 7.986], [10.973, 7.303, 5.552], [2.614, 6.407, 10.129], [8.562, 6.295, 0.672], [8.648, 1.855, 4.182], [9.611, 10.873, 5.614], [4.444, 3.43, 10.96], [2.509, 8.756, 8.746], [7.649, 10.805, 2.801], [5.807, 2.645, 2.562], [6.462, 9.289, 0.36], [8.977, 5.295, 8.706], [5.823, 1.337, 5.148], [6.162, 5.146, 0.959], [1.954, 1.254, 6.881], [9.119, 3.937, 6.324], [10.912, 4.498, 10.835], [10.865, 7.606, 10.266], [0.18, 3.656, 7.955], [8.4, 4.69, 3.931], [0.27, 1.133, 4.267], [3.66, 3.315, 5.824], [9.733, 0.736, 1.388], [8.082, 7.838, 9.622], [7.426, 7.551, 2.62], [6.321, 1.118, 0.176], [3.681, 1.098, 1.504], [5.907, 8.109, 7.887], [2.075, 9.839, 3.151], [8.135, 1.462, 7.595], [10.145, 9.12, 3.647], [3.502, 0.684, 4.366], [0.476, 10.088, 10.334], [5.515, 5.23, 4.487], [7.287, 9.673, 5.459], [3.225, 6.928, 6.794], [1.056, 1.66, 1.209], [4.17, 10.422, 6.75], [2.605, 3.102, 3.136], [7.404, 3.116, 9.725], [1.491, 7.947, 1.56], [10.905, 3.687, 2.592], [4.798, 7.218, 1.577], [8.273, 10.637, 9.801], [5.584, 6.505, 9.927], [10.999, 6.383, 2.968], [6.248, 5.097, 7.213], [10.256, 1.917, 10.034]], "Zn": [[3.598, 2.503, 9.311], [4.677, 4.117, 7.362], [3.259, 9.898, 4.903], [7.611, 3.088, 3.123], [7.376, 5.048, 5.564], [1.717, 3.344, 6.672], [9.764, 6.032, 10.372], [3.527, 10.404, 8.611], [6.728, 9.264, 9.458], [5.653, 9.196, 6.378], [5.217, 0.808, 3.18]], "Zr": [[7.351, 6.46, 8.243], [10.272, 2.751, 0.8], [1.528, 8.31, 10.731], [0.745, 8.165, 3.653], [6.545, 3.287, 0.371], [1.318, 4.946, 3.16], [4.054, 1.283, 6.291], [2.805, 2.885, 0.984], [1.223, 4.751, 9.366], [6.748, 7.205, 0.624], [4.653, 10.864, 0.255]]}}, "structure_relaxed_by_dft": {"cubic_cell_side_angstrom": 11.108, "positions_angstrom": {"In": [[10.176, 3.151, 4.576], [9.655, 0.062, 3.377], [9.796, 9.24, 9.422], [9.224, 3.097, 8.411], [8.966, 6.142, 2.665], [4.149, 5.643, 0.312], [6.716, 1.16, 9.028], [4.131, 6.582, 4.982], [6.513, 9.152, 3.434], [1.916, 0.859, 3.008], [10.354, 5.538, 6.661], [7.685, 0.728, 5.698], [9.293, 8.716, 5.79], [4.522, 3.478, 3.944], [0.97, 0.918, 10.218], [0.443, 11.103, 6.183], [3.454, 8.591, 2.125], [1.287, 7.957, 7.085], [7.919, 10.926, 0.733], [4.039, 7.196, 8.615]], "O": [[10.632, 9.315, 7.501], [4.964, 10.158, 2.342], [4.736, 8.545, 4.576], [0.631, 6.239, 8.028], [3.083, 0.629, 9.914], [3.37, 9.287, 0.095], [5.363, 10.625, 9.324], [2.358, 6.642, 3.879], [2.973, 4.151, 8.252], [2.505, 4.883, 1.415], [0.733, 4.335, 5.158], [8.352, 3.191, 1.293], [1.847, 2.944, 10.266], [8.336, 6.908, 6.478], [1.482, 9.361, 5.525], [5.003, 2.059, 7.958], [10.94, 7.289, 5.523], [2.596, 6.384, 10.1], [8.56, 6.295, 0.69], [8.623, 1.847, 4.166], [9.578, 10.839, 5.599], [4.433, 3.418, 10.923], [2.505, 8.722, 8.713], [7.595, 10.801, 2.812], [5.788, 2.644, 2.527], [6.443, 9.263, 0.376], [8.945, 5.275, 8.695], [5.798, 1.415, 5.115], [6.163, 5.13, 0.958], [1.947, 1.252, 6.895], [9.086, 3.91, 6.312], [10.904, 4.485, 10.815], [10.826, 7.583, 10.233], [0.187, 3.651, 7.925], [8.392, 4.66, 3.932], [0.27, 1.146, 4.277], [3.63, 3.322, 5.807], [9.7, 0.722, 1.382], [8.049, 7.811, 9.626], [7.4, 7.528, 2.626], [6.297, 1.109, 0.179], [3.672, 1.097, 1.507], [5.879, 8.075, 7.867], [2.049, 9.816, 3.124], [8.117, 1.446, 7.557], [10.073, 9.083, 3.616], [3.493, 0.686, 4.357], [0.468, 10.064, 10.313], [5.52, 5.193, 4.473], [7.25, 9.659, 5.447], [3.214, 6.898, 6.758], [1.053, 1.647, 1.198], [4.155, 10.398, 6.721], [2.594, 3.089, 3.129], [7.389, 3.091, 9.688], [1.472, 7.913, 1.554], [10.878, 3.67, 2.584], [4.791, 7.184, 1.587], [8.233, 10.602, 9.766], [5.568, 6.485, 9.896], [10.968, 6.36, 2.96], [6.232, 5.087, 7.195], [10.22, 1.914, 9.988]], "Zn": [[3.59, 2.492, 9.278], [4.679, 4.095, 7.341], [3.251, 9.868, 4.879], [7.582, 3.073, 3.116], [7.356, 5.001, 5.551], [1.718, 3.354, 6.652], [9.742, 6.004, 10.355], [3.508, 10.368, 8.579], [6.691, 9.225, 9.427], [5.63, 9.162, 6.366], [5.229, 0.805, 3.158]], "Zr": [[7.336, 6.438, 8.228], [10.251, 2.741, 0.797], [1.524, 8.284, 10.695], [0.727, 8.156, 3.632], [6.532, 3.269, 0.371], [1.324, 4.939, 3.15], [4.028, 1.288, 6.277], [2.793, 2.872, 0.975], [1.232, 4.757, 9.339], [6.745, 7.182, 0.621], [4.627, 10.828, 0.254]]}}, "run_times": ["melt and quench on the learned potential PET-MAD-S 1.6 (with VASP's single points, to correct its pressure), 6 runs (98 to 105 atoms): 2,749 to 5,292 s each on 16 vCPUs (AMD EPYC, Intel Xeon).", "r²SCAN+rVV10 relaxation in VASP, 6 runs (98 to 105 atoms): 1,042 to 5,671 s each on 16 vCPUs (AMD EPYC).", "r²SCAN response to a field in VASP, 4 runs (98 to 105 atoms): 1,651 to 3,006 s each on 16 vCPUs (AMD EPYC, Intel Xeon).", "r²SCAN+rVV10 force constants in VASP, 4 runs (98 to 105 atoms): 1,738 to 2,396 s each on 16 vCPUs (AMD EPYC, Intel Xeon).", "r²SCAN+rVV10 elastic constants in VASP, 6 runs (98 to 105 atoms): 2,302 to 5,544 s each on 16 vCPUs (AMD EPYC, Intel Xeon).", "HSE06 levels in VASP, 4 runs (98 to 105 atoms): 265 to 382 s each on 16 vCPUs (AMD EPYC, Intel Xeon).", "r²SCAN optical spectrum in VASP, 4 runs (98 to 105 atoms): 917 to 2,300 s each on 16 vCPUs (AMD EPYC)."]}